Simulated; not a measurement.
{"formula": "V4Mn5Zn", "space_group": "P4/mmm", "property": "altermagnetism and spin splitting", "method": {"name": "r²SCAN", "program": "dft", "known_error": "Its classing of a given order agreed with a second analysis for all 137 antiferromagnets in our tests, so it is as sure as the calculated order and structure."}, "notes": ["The remaining notes are on the crystal's structure and ground state.", "r²SCAN can give a metal moments that are too large, or that the real one lacks, and can choose the wrong order.", "r²SCAN's large moments on V or Mn made several metals' volumes over 5% too large in our tests."], "structure": {"cell": {"a": 3.053, "c": 14.643}, "sites": [["V", "2g", 0, 0, 0.1014], ["V", "2g", 0, 0, 0.3056], ["Mn", "1c", 0.5, 0.5, 0], ["Mn", "2h", 0.5, 0.5, 0.2008], ["Mn", "2h", 0.5, 0.5, 0.3977], ["Zn", "1b", 0, 0, 0.5]], "relaxed_in": "r²SCAN", "starting_structure": "a calculated one from the Alexandria database"}, "values": {"is_altermagnet": false, "largest_spin_moment_within_a_sphere_μB": 3.31}, "ground_state": {"method": "r²SCAN", "program": "dft", "energy_above_hull_meV_per_atom": 10, "magnetic_order": "antiferromagnetic"}, "notes_on_the_results": {"notes": ["In the calculated order, spins are opposed in all of the Mn3–V2 pairs at 2.55 Å and in all of the Mn2–V1 pairs at 2.60 Å. An element's sites are numbered as they come in the structure. The real crystal's pattern can be another.", "It isn't an altermagnet, since a translation takes one spin's atoms to the other's, which makes the two spins' bands the same at every k-point. None of the orders that were searched is one."]}}